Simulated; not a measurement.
{"formula": "Tl2HgAuCl6", "space_group": "C2/m", "property": "electric field gradients and quadrupole couplings", "method": {"name": "r²SCAN+rVV10", "program": "dft", "known_error": "These runs use the DFT code's usual PAW data, as the ground state did."}, "notes": ["The gradients are for atoms at rest. Vzz is the tensor's principal value of largest size. A coupling is the size of eQVzz/h, for the isotope's tabulated quadrupole moment Q (Stone, IAEA, INDC(NDS)-0833, 2021). A site's number counts its element's sites in the structure's order.", "Spin–orbit coupling is left out, which can move the gradients at and beside Tl, Hg and Au. In our tests it moved some heavy elements' by next to nothing, and Bi's in Bi₂Se₃ by over half.", "We haven't compared a gradient at Tl and Hg with measurement, so the known error doesn't cover it.", "The gradients are those of the magnetic state, whose order, uneven filling of the orbitals or slight distortion can give a site a gradient or an asymmetry that the structure's symmetry forbids. Where it makes a site's atoms differ, the largest is given. An NQR line leaves out the hyperfine field of that order, which would split it.", "The remaining notes are on the crystal's structure and ground state.", "Without a U, the gap in r²SCAN+rVV10 of a compound with moments on an open d shell can be several times too narrow.", "r²SCAN+rVV10 can choose the wrong magnetic order, or give one to a crystal that really has none."], "structure": {"cell": {"a": 11.563, "b": 6.943, "c": 8.02, "beta": 118.75}, "sites": [["Tl", "4i", 0.2168, 0, 0.7042], ["Hg", "2a", 0, 0, 0], ["Au", "2d", 0, 0.5, 0.5], ["Cl", "4i", 0.229, 0, 0.1222], ["Cl", "8j", 0.053, 0.2535, 0.3325]], "relaxed_in": "r²SCAN+rVV10", "starting_structure": "a calculated one from the Alexandria database"}, "values": {"sites": {"Tl": {"Vzz_1e21_V_per_m2": -3.18, "asymmetry": 0.56}, "Hg": {"Vzz_1e21_V_per_m2": -51.1, "asymmetry": 0.22, "isotope": "201Hg", "quadrupole_coupling_size_MHz": 478, "highest_NQR_line_MHz": 241}, "Au": {"Vzz_1e21_V_per_m2": 9.77, "asymmetry": 0.08, "Vzz_axis": "at 88° to its shortest bond (to Cl)", "isotope": "197Au", "quadrupole_coupling_size_MHz": 129, "highest_NQR_line_MHz": 64.7}, "Cl1": {"Vzz_1e21_V_per_m2": 21.5, "asymmetry": 0.02, "isotope": "35Cl", "quadrupole_coupling_size_MHz": 42.4, "highest_NQR_line_MHz": 21.2}, "Cl2": {"Vzz_1e21_V_per_m2": 16.7, "asymmetry": 0.07, "isotope": "35Cl", "quadrupole_coupling_size_MHz": 33.0, "highest_NQR_line_MHz": 16.5}}}, "ground_state": {"method": "r²SCAN+rVV10", "program": "dft", "energy_above_hull_meV_per_atom": 45, "magnetic_order": "antiferromagnetic"}, "notes_on_the_results": {"notes": ["By Löwdin's projections in the DFT code, Au's d orbitals hold 9.47 electrons, and dxy + dx²−y² − (dxz + dyz)/2 − dz² is −0.37, with z along the axis of Vzz. These counts move charge from anions to cations, so they compare only between sites with like neighbours, and to about 0.03 electron. A positive imbalance makes Vzz more positive, but uneven p orbitals, which aren't counted, often outweigh it.", "The gradient at Au is less sure than the known error says. Those of linear gold(I) were 11 to 38% too small, and those of square-planar gold(III) up to 1.9 mm/s off, most of all where the measured one is near zero."]}, "run_times": {"this_property": ["r²SCAN+rVV10 single point with electric field gradients (20 atoms, 72 k-points, spin-polarised): 66 s on 16 vCPUs (Intel Xeon).", "r²SCAN+rVV10 single point (20 atoms, 72 k-points, spin-polarised): 29 s on 16 vCPUs (AMD EPYC).", "Together these used 25 vCPU-minutes."]}}